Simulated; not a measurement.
{"formula": "La2Ag3Au4", "space_group": "Fmmm", "property": "orbital make-up of the electronic states", "method": {"name": "r²SCAN, with Löwdin's projections of the states", "program": "our DFT code", "known_error": "In our tests on 61 crystals, our DFT code and VASP agreed within 0.05 eV on a centre and 1 point on a share nine times in ten, but another choice of orbitals often changes a share by 10 to 60% of itself, and typically moves a centre by 0.1 eV, or by 0.3 for an early metal's d and 0.7 for a metal's p."}, "notes": ["Our DFT code projects the states on free atoms' orbitals, made orthogonal by Löwdin's method, and our own script averages over energy, so counts and shares are approximate.", "A shell's centre is the mean energy of the middle 80% of its filled states, over all its element's atoms, and its marks are the means around their 10% and 90% points. Its count includes its share of the bonds, so a formally empty shell has one too.", "Energies are from the Fermi level, and states are counted down to −12 eV, or −17 for La 5d. A shell may have gaps between its marks, so its centre is a mean and needn't be a level. Weight in a distant band can pull a mark far out, and the centre too.", "Densities of states are of both spins, and are converged to about 5%, except beside narrow peaks and in dips. Those at the Fermi level are averaged over about 0.1 eV, so beside a steep edge they take in its tail.", "The d shell of La is wide enough to take in part of the neighbours' states, so its weight in the filled states and at the Fermi level can be too high.", "The f shell of La is empty in the free atom, so its count is mixed in from other states, and its weight in the filled states and at the Fermi level depends much on the projection.", "These states are calculated without spin–orbit coupling, which would split Au 5d."], "caution": "Some of these results are doubtful; see the notes after them.", "values": {"filled_shells": {"La 5d": {"electrons_per_atom": 2.3, "centre_eV": -2.82, "lower_mark_eV": -6.0, "upper_mark_eV": -0.2}, "La 4f": {"electrons_per_atom": 0.2, "centre_eV": -2.83, "lower_mark_eV": -5.5, "upper_mark_eV": -0.2}, "Ag 4d": {"electrons_per_atom": 9.8, "centre_eV": -4.98, "lower_mark_eV": -6.3, "upper_mark_eV": -3.6}, "Au 5d": {"electrons_per_atom": 9.6, "centre_eV": -4.6, "lower_mark_eV": -5.8, "upper_mark_eV": -3.4}}, "states_at_the_fermi_level_per_eV_per_atom": 0.56, "mean_states_per_eV_per_atom_in_ranges_from_the_fermi_level": {"−1.5 to 0 eV": 0.35, "−0.3 to 0 eV": 0.47, "0 to 0.3 eV": 0.5, "0 to 1.5 eV": 0.53}, "shares_at_the_fermi_level_percent": {"La 5d": 43, "Au 5d": 5, "La 4f": 5, "Ag 4d": 4, "the rest": 43}, "states_at_the_fermi_level_per_eV_per_atom_of_its_element": {"La 5d": 1.08, "La 4f": 0.11, "Ag 4d": 0.071, "Au 5d": 0.065}}, "structure": {"cell": {"a": 5.552, "b": 9.489, "c": 14.762}, "sites": [["La", "8i", 0, 0, 0.3543], ["Ag", "4a", 0, 0, 0], ["Ag", "8e", 0.25, 0.25, 0], ["Au", "16m", 0, 0.1633, 0.1694]], "relaxed_in": "r²SCAN", "starting_structure": "a calculated one from the Alexandria database"}, "ground_state": {"method": "r²SCAN", "program": "our DFT code", "energy_above_hull_meV_per_atom": 56, "magnetic_order": "none"}, "notes_on_the_results": {"notes": ["Within 1.5 eV of the Fermi level the density of states, per eV and atom and averaged over about 0.1 eV, is highest (0.67) at the upper end of that range. Within 1.5 eV of the Fermi level it is lowest (0.25) at the lower end of that range.", "The rest of the states lies in shells that aren't named, such as most elements' outer s, or in no orbital, as between the atoms. At the Fermi level it is so large that the named shells are a poor description. Most metals' empty p shells aren't projected on, so their neighbours' counts and shares take in part of that weight."]}, "run_times": {"this_property": ["Our DFT code, r²SCAN single point with density of states (9 atoms, 8×8×8 k-mesh, 15×15×15 k-mesh for the density of states): 51 s on 16 vCPUs (AMD EPYC)."]}}